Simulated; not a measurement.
{"formula": "NiSi3P4", "space_group": "I-42m", "property": "orbital make-up of the electronic states", "method": {"name": "r²SCAN, with Löwdin's projections of the states", "program": "our DFT code", "known_error": "In our tests on 61 crystals, our DFT code and VASP agreed within 0.05 eV on a centre and 1 point on a share nine times in ten, but another choice of orbitals often changes a share by 10 to 60% of itself, and typically moves a centre by 0.1 eV, or by 0.3 for an early metal's d and 0.7 for a metal's p."}, "notes": ["Our DFT code projects the states on free atoms' orbitals, made orthogonal by Löwdin's method, and our own script averages over energy, so counts and shares are approximate.", "A shell's centre is the mean energy of the middle 80% of its filled states, over all its element's atoms, and its marks are the means around their 10% and 90% points. Its count includes its share of the bonds, so a formally empty shell has one too.", "Energies are from the valence-band top, and states are counted down to −12 eV, or −17 for Si 3p and P 3p. A shell may have gaps between its marks, so its centre is a mean and needn't be a level. Weight in a distant band can pull a mark far out, and the centre too.", "The shares of the highest filled and the lowest empty state are means over any states that are degenerate with them. Those within 0.3 eV can differ, since a flatter band nearby can outweigh that state.", "The rest of the states lies in shells that aren't named, such as most elements' outer s, or in no orbital, as between the atoms. Most metals' empty p shells aren't projected on, so their neighbours' counts and shares take in part of that weight."], "caution": "The crystal's structure or ground state is in some doubt; see the notes after the results.", "values": {"filled_shells": {"Ni 3d": {"electrons_per_atom": 8.9, "centre_eV": -2.04, "lower_mark_eV": -4.1, "upper_mark_eV": -0.7}, "Si 3p": {"electrons_per_atom": 2.5, "centre_eV": null, "lower_mark_eV": null, "upper_mark_eV": -2.3}, "P 3p": {"electrons_per_atom": 3.7, "centre_eV": -4.89, "lower_mark_eV": -8.6, "upper_mark_eV": -1.9}}, "shares_within_0.3_eV_of_the_valence_band_top_percent": {"P 3p": 43, "Ni 3d": 38, "Si 3p": 5, "the rest": 14}, "shares_within_0.3_eV_of_the_conduction_band_bottom_percent": {"Si 3p": 43, "Ni 3d": 14, "P 3p": 10, "the rest": 33}, "shares_of_the_highest_filled_state_percent": {"P 3p": 45, "Ni 3d": 37, "Si 3p": 3, "the rest": 15}, "shares_of_the_lowest_empty_state_percent": {"Si 3p": 47, "P 3p": 15, "Ni 3d": 6, "the rest": 32}}, "structure": {"cell": {"a": 5.17, "c": 10.368}, "sites": [["Ni", "2a", 0, 0, 0], ["Si", "2b", 0, 0, 0.5], ["Si", "4d", 0, 0.5, 0.25], ["P", "8i", 0.2412, 0.2412, 0.1186]], "relaxed_in": "r²SCAN", "starting_structure": "a measured one from the Crystallography Open Database"}, "ground_state": {"method": "r²SCAN", "program": "our DFT code", "energy_above_hull_meV_per_atom": 0, "magnetic_order": "none"}, "notes_on_the_results": {"notes": ["Part of Si 3p lies far down, among the s bands, which pull its lower mark down to −12.6 eV, and can pull its centre too, which comes out at −6.14 eV, so neither is given as a value.", "The remaining notes are on the crystal's structure and ground state.", "In r²SCAN, a gap as narrow as this crystal's is often half the real one, or less."]}, "run_times": {"this_property": ["Our DFT code, r²SCAN single point with density of states (8 atoms, 7×7×7 k-mesh, 12×12×12 k-mesh for the density of states): 9 s on 16 vCPUs (AMD EPYC)."]}}